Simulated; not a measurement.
{"series": "On amorphous AlOF, one Al atom takes one C₂H₅ after another", "what_changes": "their number", "about": "These values are gathered from the members' own records, and the series may have further members that aren't given here. A pair of members is compared in the methods that have both. The methods disagree on it if two put it in opposite orders, each by more than any stated margin, and it's otherwise too close to tell if one is within that margin. Signs are counted likewise. A percentage is null where the mean size is within the margin. Agreement between methods doesn't show that they're right.", "quantities": [{"quantity": "the energy to take up the last ligand from its acid, in eV", "methods_and_checks": ["A model of a step in thermal atomic layer etching. Materials and reagents are varied systematically, so this pair needn't be a known or workable etch. Each value is the energy of its equation's right side less the left, so a large positive one is a very unfavourable step. What isn't in square brackets is a gas. Each gas is the one written molecule, though some would condense or form dimers, as those of Al and Ga do strongly. Plane-wave PAW DFT, with no zero-point terms. Learned potentials proposed the structures, r²SCAN+rVV10 converged them, and any other method is a single point on those. RPBE has no dispersion term, so can put a state that dispersion binds, as it does a large adsorbed molecule, far too high. This sort missed our check against the temperatures at which chlorosilanes and TiCl₄ begin to etch fluoride powders, which tests only an order. Over 17 cases, the energy of an atom's whole removal from one flat face in r²SCAN+rVV10 put 28 of 38 like pairs (74%) in the measured order, where the mark was 75% and chance gives 50%. Those cases rest on seven slabs, and no other ligand or sort of surface was tested. With two or more ligands on the atom, one search alone can miss a far lower form. "], "members": [{"member": "1", "note": "[surface] + C₂H₆ → [Al with 1 C₂H₅] + HF. It starts from a rebuilt surface, 0.21 eV below the prepared one in r²SCAN+rVV10, in which the Al atom has 4 F and 2 O as neighbours. An O and an F have also traded sites about 5 Å from that atom, which gives 0.05 eV of that gain. Its own record lists a doubt.", "r²SCAN+rVV10": 2.19, "HSE06-D3(BJ)": 1.99, "rev-vdW-DF2": 2.05, "RPBE": 2.32, "ωB97M-V": 2.06}, {"member": "2", "note": "No reliable value was found."}, {"member": "3", "note": "[Al with 2 C₂H₅] + C₂H₆ → [Al with 3 C₂H₅] + HF. It starts from a rebuilt surface, 0.21 eV below the prepared one in r²SCAN+rVV10, in which the Al atom has 4 F and 2 O as neighbours. An O and an F have also traded sites about 5 Å from that atom, which gives 0.05 eV of that gain. With 2 C₂H₅, 1 of the surface's own O has changed site. That state's energy includes this, on which the methods can differ much. With 3 C₂H₅, 1 of the surface's own O has changed site. That state's energy includes this, on which the methods can differ much. With 3 C₂H₅, the Al atom has moved 3.2 Å from its place in the rebuilt surface, and is already partly removed. By a learned potential, the surface with 3 C₂H₅ on its Al atom and 3 F fewer is metastable by about 1.7 eV. Its own record lists a doubt.", "r²SCAN+rVV10": 3.9, "HSE06-D3(BJ)": 3.52, "rev-vdW-DF2": 3.31, "RPBE": 2.56, "ωB97M-V": 3.77}], "agreement": {"margin": 0.03, "all methods but RPBE": {"on_each_member's_sign": {"agree": 2, "disagree": 0}, "on_each_pair's_order": {"agree": 1, "disagree": 0}}, "all methods": {"on_each_member's_sign": {"agree": 2, "disagree": 0}, "on_each_pair's_order": {"agree": 1, "disagree": 0}}, "HSE06-D3(BJ) against r²SCAN+rVV10": {"on_each_member's_sign": {"agree": 2, "disagree": 0}, "on_each_pair's_order": {"agree": 1, "disagree": 0}, "mean_difference": -0.29, "mean_absolute_difference_as_percent_of_the_mean_size": 9.5, "mean_absolute_difference_in_changes_between_members_as_percent_of_their_mean_size": 10.5}, "rev-vdW-DF2 against r²SCAN+rVV10": {"on_each_member's_sign": {"agree": 2, "disagree": 0}, "on_each_pair's_order": {"agree": 1, "disagree": 0}, "mean_difference": -0.365, "mean_absolute_difference_as_percent_of_the_mean_size": 12.0, "mean_absolute_difference_in_changes_between_members_as_percent_of_their_mean_size": 26.3}, "ωB97M-V against r²SCAN+rVV10": {"on_each_member's_sign": {"agree": 2, "disagree": 0}, "on_each_pair's_order": {"agree": 1, "disagree": 0}, "mean_difference": -0.13, "mean_absolute_difference_as_percent_of_the_mean_size": 4.3, "mean_absolute_difference_in_changes_between_members_as_percent_of_their_mean_size": 0.0}, "RPBE against r²SCAN+rVV10": {"on_each_member's_sign": {"agree": 2, "disagree": 0}, "on_each_pair's_order": {"agree": 1, "disagree": 0}, "mean_difference": -0.605, "mean_absolute_difference_as_percent_of_the_mean_size": 24.1, "mean_absolute_difference_in_changes_between_members_as_percent_of_their_mean_size": 86.0}}}, {"quantity": "the energy for the atom to leave with its ligands, in eV", "methods_and_checks": ["A model of a step in thermal atomic layer etching. Materials and reagents are varied systematically, so this pair needn't be a known or workable etch. Each value is the energy of its equation's right side less the left, so a large positive one is a very unfavourable step. What isn't in square brackets is a gas. Each gas is the one written molecule, though some would condense or form dimers, as those of Al and Ga do strongly. Plane-wave PAW DFT, with no zero-point terms. Learned potentials proposed the structures, r²SCAN+rVV10 converged them, and any other method is a single point on those. RPBE has no dispersion term, so can put a state that dispersion binds, as it does a large adsorbed molecule, far too high. This sort missed our check against the temperatures at which chlorosilanes and TiCl₄ begin to etch fluoride powders, which tests only an order. Over 17 cases, the energy of an atom's whole removal from one flat face in r²SCAN+rVV10 put 28 of 38 like pairs (74%) in the measured order, where the mark was 75% and chance gives 50%. Those cases rest on seven slabs, and no other ligand or sort of surface was tested. With two or more ligands on the atom, one search alone can miss a far lower form. "], "members": [{"member": "1", "note": "[Al with 1 C₂H₅] → [vacancy] + AlF₂(C₂H₅). It starts from a rebuilt surface, 0.21 eV below the prepared one in r²SCAN+rVV10, in which the Al atom has 4 F and 2 O as neighbours. An O and an F have also traded sites about 5 Å from that atom, which gives 0.05 eV of that gain. Around the vacancy, 1 of the surface's own O has changed site. That state's energy includes this, on which the methods can differ much. In r²SCAN+rVV10 the vacancy can heal by 0.8 eV. Its own record lists a doubt.", "r²SCAN+rVV10": 5.25, "HSE06-D3(BJ)": 4.98, "rev-vdW-DF2": 4.3, "RPBE": 2.22, "ωB97M-V": 5.14}, {"member": "2", "note": "No reliable value was found."}, {"member": "3", "note": "[Al with 3 C₂H₅] → [vacancy] + Al(C₂H₅)₃. It starts from a rebuilt surface, 0.21 eV below the prepared one in r²SCAN+rVV10, in which the Al atom has 4 F and 2 O as neighbours. An O and an F have also traded sites about 5 Å from that atom, which gives 0.05 eV of that gain. With 3 C₂H₅, 1 of the surface's own O has changed site. That state's energy includes this, on which the methods can differ much. With 3 C₂H₅, the Al atom has moved 3.2 Å from its place in the rebuilt surface, and is already partly removed. Around the vacancy, 1 of the surface's own O has changed site. That state's energy includes this, on which the methods can differ much. By a learned potential, the surface with 3 C₂H₅ on its Al atom and 3 F fewer is metastable by about 1.7 eV. In r²SCAN+rVV10 the vacancy can heal by 0.8 eV. Its own record lists a doubt.", "r²SCAN+rVV10": 2.63, "HSE06-D3(BJ)": 2.71, "rev-vdW-DF2": 2.16, "RPBE": 0.48, "ωB97M-V": 2.57}], "agreement": {"margin": 0.03, "all methods but RPBE": {"on_each_member's_sign": {"agree": 2, "disagree": 0}, "on_each_pair's_order": {"agree": 1, "disagree": 0}}, "all methods": {"on_each_member's_sign": {"agree": 2, "disagree": 0}, "on_each_pair's_order": {"agree": 1, "disagree": 0}}, "HSE06-D3(BJ) against r²SCAN+rVV10": {"on_each_member's_sign": {"agree": 2, "disagree": 0}, "on_each_pair's_order": {"agree": 1, "disagree": 0}, "mean_difference": -0.095, "mean_absolute_difference_as_percent_of_the_mean_size": 4.4, "mean_absolute_difference_in_changes_between_members_as_percent_of_their_mean_size": 13.4}, "rev-vdW-DF2 against r²SCAN+rVV10": {"on_each_member's_sign": {"agree": 2, "disagree": 0}, "on_each_pair's_order": {"agree": 1, "disagree": 0}, "mean_difference": -0.71, "mean_absolute_difference_as_percent_of_the_mean_size": 18.0, "mean_absolute_difference_in_changes_between_members_as_percent_of_their_mean_size": 18.3}, "ωB97M-V against r²SCAN+rVV10": {"on_each_member's_sign": {"agree": 2, "disagree": 0}, "on_each_pair's_order": {"agree": 1, "disagree": 0}, "mean_difference": -0.085, "mean_absolute_difference_as_percent_of_the_mean_size": 2.2, "mean_absolute_difference_in_changes_between_members_as_percent_of_their_mean_size": 1.9}, "RPBE against r²SCAN+rVV10": {"on_each_member's_sign": {"agree": 2, "disagree": 0}, "on_each_pair's_order": {"agree": 1, "disagree": 0}, "mean_difference": -2.59, "mean_absolute_difference_as_percent_of_the_mean_size": 65.7, "mean_absolute_difference_in_changes_between_members_as_percent_of_their_mean_size": 33.6}}}, {"quantity": "the energy of the whole removal from this site, in eV", "methods_and_checks": ["A model of a step in thermal atomic layer etching. Materials and reagents are varied systematically, so this pair needn't be a known or workable etch. Each value is the energy of its equation's right side less the left, so a large positive one is a very unfavourable step. What isn't in square brackets is a gas. Each gas is the one written molecule, though some would condense or form dimers, as those of Al and Ga do strongly. Plane-wave PAW DFT, with no zero-point terms. Learned potentials proposed the structures, r²SCAN+rVV10 converged them, and any other method is a single point on those. RPBE has no dispersion term, so can put a state that dispersion binds, as it does a large adsorbed molecule, far too high. This sort missed our check against the temperatures at which chlorosilanes and TiCl₄ begin to etch fluoride powders, which tests only an order. Over 17 cases, the energy of an atom's whole removal from one flat face in r²SCAN+rVV10 put 28 of 38 like pairs (74%) in the measured order, where the mark was 75% and chance gives 50%. Those cases rest on seven slabs, and no other ligand or sort of surface was tested. With two or more ligands on the atom, one search alone can miss a far lower form. "], "members": [{"member": "1", "note": "[surface] + C₂H₆ → [vacancy] + AlF₂(C₂H₅) + HF. It starts from a rebuilt surface, 0.21 eV below the prepared one in r²SCAN+rVV10, in which the Al atom has 4 F and 2 O as neighbours. An O and an F have also traded sites about 5 Å from that atom, which gives 0.05 eV of that gain. Around the vacancy, 1 of the surface's own O has changed site. That state's energy includes this, on which the methods can differ much. In r²SCAN+rVV10 the vacancy can heal by 0.8 eV. Its own record lists a doubt.", "r²SCAN+rVV10": 7.44, "HSE06-D3(BJ)": 6.97, "rev-vdW-DF2": 6.35, "RPBE": 4.54, "ωB97M-V": 7.2}, {"member": "2", "note": "[surface] + 2 C₂H₆ → [vacancy] + AlF(C₂H₅)₂ + 2 HF. It starts from a rebuilt surface, 0.21 eV below the prepared one in r²SCAN+rVV10, in which the Al atom has 4 F and 2 O as neighbours. An O and an F have also traded sites about 5 Å from that atom, which gives 0.05 eV of that gain. Around the vacancy, 1 of the surface's own O has changed site. That state's energy includes this, on which the methods can differ much. In r²SCAN+rVV10 the vacancy can heal by 0.8 eV. Its own record lists a doubt.", "r²SCAN+rVV10": 9.58, "HSE06-D3(BJ)": 8.98, "rev-vdW-DF2": 8.4, "RPBE": 6.59, "ωB97M-V": 9.29}, {"member": "3", "note": "[surface] + 3 C₂H₆ → [vacancy] + Al(C₂H₅)₃ + 3 HF. It starts from a rebuilt surface, 0.21 eV below the prepared one in r²SCAN+rVV10, in which the Al atom has 4 F and 2 O as neighbours. An O and an F have also traded sites about 5 Å from that atom, which gives 0.05 eV of that gain. Around the vacancy, 1 of the surface's own O has changed site. That state's energy includes this, on which the methods can differ much. In r²SCAN+rVV10 the vacancy can heal by 0.8 eV. Its own record lists a doubt.", "r²SCAN+rVV10": 11.83, "HSE06-D3(BJ)": 11.11, "rev-vdW-DF2": 10.58, "RPBE": 8.79, "ωB97M-V": 11.49}], "agreement": {"margin": 0.03, "all methods but RPBE": {"on_each_member's_sign": {"agree": 3, "disagree": 0}, "on_each_pair's_order": {"agree": 3, "disagree": 0}}, "all methods": {"on_each_member's_sign": {"agree": 3, "disagree": 0}, "on_each_pair's_order": {"agree": 3, "disagree": 0}}, "HSE06-D3(BJ) against r²SCAN+rVV10": {"on_each_member's_sign": {"agree": 3, "disagree": 0}, "on_each_pair's_order": {"agree": 3, "disagree": 0}, "mean_difference": -0.597, "mean_absolute_difference_as_percent_of_the_mean_size": 6.2, "mean_absolute_difference_in_changes_between_members_as_percent_of_their_mean_size": 5.7}, "rev-vdW-DF2 against r²SCAN+rVV10": {"on_each_member's_sign": {"agree": 3, "disagree": 0}, "on_each_pair's_order": {"agree": 3, "disagree": 0}, "mean_difference": -1.17, "mean_absolute_difference_as_percent_of_the_mean_size": 12.2, "mean_absolute_difference_in_changes_between_members_as_percent_of_their_mean_size": 3.6}, "ωB97M-V against r²SCAN+rVV10": {"on_each_member's_sign": {"agree": 3, "disagree": 0}, "on_each_pair's_order": {"agree": 3, "disagree": 0}, "mean_difference": -0.29, "mean_absolute_difference_as_percent_of_the_mean_size": 3.0, "mean_absolute_difference_in_changes_between_members_as_percent_of_their_mean_size": 2.3}, "RPBE against r²SCAN+rVV10": {"on_each_member's_sign": {"agree": 3, "disagree": 0}, "on_each_pair's_order": {"agree": 3, "disagree": 0}, "mean_difference": -2.98, "mean_absolute_difference_as_percent_of_the_mean_size": 31.0, "mean_absolute_difference_in_changes_between_members_as_percent_of_their_mean_size": 3.2}}}, {"quantity": "the energy to take up the last ligand from another reagent, in eV", "methods_and_checks": ["A model of a step in thermal atomic layer etching. Materials and reagents are varied systematically, so this pair needn't be a known or workable etch. Each value is the energy of its equation's right side less the left, so a large positive one is a very unfavourable step. What isn't in square brackets is a gas. Each gas is the one written molecule, though some would condense or form dimers, as those of Al and Ga do strongly. Plane-wave PAW DFT, with no zero-point terms. Learned potentials proposed the structures, r²SCAN+rVV10 converged them, and any other method is a single point on those. RPBE has no dispersion term, so can put a state that dispersion binds, as it does a large adsorbed molecule, far too high. This sort missed our check against the temperatures at which chlorosilanes and TiCl₄ begin to etch fluoride powders, which tests only an order. Over 17 cases, the energy of an atom's whole removal from one flat face in r²SCAN+rVV10 put 28 of 38 like pairs (74%) in the measured order, where the mark was 75% and chance gives 50%. Those cases rest on seven slabs, and no other ligand or sort of surface was tested. With two or more ligands on the atom, one search alone can miss a far lower form. "], "members": [{"member": "1", "note": "[surface] + Zn(C₂H₅)₂ → [Al with 1 C₂H₅] + ZnF(C₂H₅). It starts from a rebuilt surface, 0.21 eV below the prepared one in r²SCAN+rVV10, in which the Al atom has 4 F and 2 O as neighbours. An O and an F have also traded sites about 5 Å from that atom, which gives 0.05 eV of that gain. Its own record lists a doubt.", "r²SCAN+rVV10": 0.87, "HSE06-D3(BJ)": 0.77, "rev-vdW-DF2": 0.78, "RPBE": 1.04, "ωB97M-V": 0.8}, {"member": "2", "note": "No reliable value was found."}, {"member": "3", "note": "[Al with 2 C₂H₅] + Zn(C₂H₅)₂ → [Al with 3 C₂H₅] + ZnF(C₂H₅). It starts from a rebuilt surface, 0.21 eV below the prepared one in r²SCAN+rVV10, in which the Al atom has 4 F and 2 O as neighbours. An O and an F have also traded sites about 5 Å from that atom, which gives 0.05 eV of that gain. With 2 C₂H₅, 1 of the surface's own O has changed site. That state's energy includes this, on which the methods can differ much. With 3 C₂H₅, 1 of the surface's own O has changed site. That state's energy includes this, on which the methods can differ much. With 3 C₂H₅, the Al atom has moved 3.2 Å from its place in the rebuilt surface, and is already partly removed. By a learned potential, the surface with 3 C₂H₅ on its Al atom and 3 F fewer is metastable by about 1.7 eV. Its own record lists a doubt.", "r²SCAN+rVV10": 2.58, "HSE06-D3(BJ)": 2.3, "rev-vdW-DF2": 2.04, "RPBE": 1.28, "ωB97M-V": 2.51}], "agreement": {"margin": 0.03, "all methods but RPBE": {"on_each_member's_sign": {"agree": 2, "disagree": 0}, "on_each_pair's_order": {"agree": 1, "disagree": 0}}, "all methods": {"on_each_member's_sign": {"agree": 2, "disagree": 0}, "on_each_pair's_order": {"agree": 1, "disagree": 0}}, "HSE06-D3(BJ) against r²SCAN+rVV10": {"on_each_member's_sign": {"agree": 2, "disagree": 0}, "on_each_pair's_order": {"agree": 1, "disagree": 0}, "mean_difference": -0.19, "mean_absolute_difference_as_percent_of_the_mean_size": 11.0, "mean_absolute_difference_in_changes_between_members_as_percent_of_their_mean_size": 10.5}, "rev-vdW-DF2 against r²SCAN+rVV10": {"on_each_member's_sign": {"agree": 2, "disagree": 0}, "on_each_pair's_order": {"agree": 1, "disagree": 0}, "mean_difference": -0.315, "mean_absolute_difference_as_percent_of_the_mean_size": 18.3, "mean_absolute_difference_in_changes_between_members_as_percent_of_their_mean_size": 26.3}, "ωB97M-V against r²SCAN+rVV10": {"on_each_member's_sign": {"agree": 2, "disagree": 0}, "on_each_pair's_order": {"agree": 1, "disagree": 0}, "mean_difference": -0.07, "mean_absolute_difference_as_percent_of_the_mean_size": 4.1, "mean_absolute_difference_in_changes_between_members_as_percent_of_their_mean_size": 0.0}, "RPBE against r²SCAN+rVV10": {"on_each_member's_sign": {"agree": 2, "disagree": 0}, "on_each_pair's_order": {"agree": 1, "disagree": 0}, "mean_difference": -0.565, "mean_absolute_difference_as_percent_of_the_mean_size": 42.6, "mean_absolute_difference_in_changes_between_members_as_percent_of_their_mean_size": 86.0}}}, {"quantity": "the energy of the whole removal from this site by that reagent, in eV", "methods_and_checks": ["A model of a step in thermal atomic layer etching. Materials and reagents are varied systematically, so this pair needn't be a known or workable etch. Each value is the energy of its equation's right side less the left, so a large positive one is a very unfavourable step. What isn't in square brackets is a gas. Each gas is the one written molecule, though some would condense or form dimers, as those of Al and Ga do strongly. Plane-wave PAW DFT, with no zero-point terms. Learned potentials proposed the structures, r²SCAN+rVV10 converged them, and any other method is a single point on those. RPBE has no dispersion term, so can put a state that dispersion binds, as it does a large adsorbed molecule, far too high. This sort missed our check against the temperatures at which chlorosilanes and TiCl₄ begin to etch fluoride powders, which tests only an order. Over 17 cases, the energy of an atom's whole removal from one flat face in r²SCAN+rVV10 put 28 of 38 like pairs (74%) in the measured order, where the mark was 75% and chance gives 50%. Those cases rest on seven slabs, and no other ligand or sort of surface was tested. With two or more ligands on the atom, one search alone can miss a far lower form. "], "members": [{"member": "1", "note": "[surface] + Zn(C₂H₅)₂ → [vacancy] + AlF₂(C₂H₅) + ZnF(C₂H₅). It starts from a rebuilt surface, 0.21 eV below the prepared one in r²SCAN+rVV10, in which the Al atom has 4 F and 2 O as neighbours. An O and an F have also traded sites about 5 Å from that atom, which gives 0.05 eV of that gain. Around the vacancy, 1 of the surface's own O has changed site. That state's energy includes this, on which the methods can differ much. In r²SCAN+rVV10 the vacancy can heal by 0.8 eV. Its own record lists a doubt.", "r²SCAN+rVV10": 6.12, "HSE06-D3(BJ)": 5.75, "rev-vdW-DF2": 5.08, "RPBE": 3.26, "ωB97M-V": 5.94}, {"member": "2", "note": "[surface] + 2 Zn(C₂H₅)₂ → [vacancy] + AlF(C₂H₅)₂ + 2 ZnF(C₂H₅). It starts from a rebuilt surface, 0.21 eV below the prepared one in r²SCAN+rVV10, in which the Al atom has 4 F and 2 O as neighbours. An O and an F have also traded sites about 5 Å from that atom, which gives 0.05 eV of that gain. Around the vacancy, 1 of the surface's own O has changed site. That state's energy includes this, on which the methods can differ much. In r²SCAN+rVV10 the vacancy can heal by 0.8 eV. Its own record lists a doubt.", "r²SCAN+rVV10": 6.94, "HSE06-D3(BJ)": 6.55, "rev-vdW-DF2": 5.87, "RPBE": 4.02, "ωB97M-V": 6.76}, {"member": "3", "note": "[surface] + 3 Zn(C₂H₅)₂ → [vacancy] + Al(C₂H₅)₃ + 3 ZnF(C₂H₅). It starts from a rebuilt surface, 0.21 eV below the prepared one in r²SCAN+rVV10, in which the Al atom has 4 F and 2 O as neighbours. An O and an F have also traded sites about 5 Å from that atom, which gives 0.05 eV of that gain. Around the vacancy, 1 of the surface's own O has changed site. That state's energy includes this, on which the methods can differ much. In r²SCAN+rVV10 the vacancy can heal by 0.8 eV. Its own record lists a doubt.", "r²SCAN+rVV10": 7.88, "HSE06-D3(BJ)": 7.46, "rev-vdW-DF2": 6.78, "RPBE": 4.94, "ωB97M-V": 7.7}], "agreement": {"margin": 0.03, "all methods but RPBE": {"on_each_member's_sign": {"agree": 3, "disagree": 0}, "on_each_pair's_order": {"agree": 3, "disagree": 0}}, "all methods": {"on_each_member's_sign": {"agree": 3, "disagree": 0}, "on_each_pair's_order": {"agree": 3, "disagree": 0}}, "HSE06-D3(BJ) against r²SCAN+rVV10": {"on_each_member's_sign": {"agree": 3, "disagree": 0}, "on_each_pair's_order": {"agree": 3, "disagree": 0}, "mean_difference": -0.393, "mean_absolute_difference_as_percent_of_the_mean_size": 5.6, "mean_absolute_difference_in_changes_between_members_as_percent_of_their_mean_size": 2.8}, "rev-vdW-DF2 against r²SCAN+rVV10": {"on_each_member's_sign": {"agree": 3, "disagree": 0}, "on_each_pair's_order": {"agree": 3, "disagree": 0}, "mean_difference": -1.07, "mean_absolute_difference_as_percent_of_the_mean_size": 15.3, "mean_absolute_difference_in_changes_between_members_as_percent_of_their_mean_size": 3.4}, "ωB97M-V against r²SCAN+rVV10": {"on_each_member's_sign": {"agree": 3, "disagree": 0}, "on_each_pair's_order": {"agree": 3, "disagree": 0}, "mean_difference": -0.18, "mean_absolute_difference_as_percent_of_the_mean_size": 2.6, "mean_absolute_difference_in_changes_between_members_as_percent_of_their_mean_size": 0.0}, "RPBE against r²SCAN+rVV10": {"on_each_member's_sign": {"agree": 3, "disagree": 0}, "on_each_pair's_order": {"agree": 3, "disagree": 0}, "mean_difference": -2.91, "mean_absolute_difference_as_percent_of_the_mean_size": 41.6, "mean_absolute_difference_in_changes_between_members_as_percent_of_their_mean_size": 4.5}}}]}